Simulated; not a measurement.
{"formula": "MgIn3Sn3", "space_group": "R-3", "property": "electric field gradients and quadrupole couplings", "method": {"name": "r²SCAN", "program": "dft", "known_error": "In our tests on 74 crystals, 83 quadrupole couplings of various elements lay typically 10% from the measured ones, and within 25% four times in five, though small ones can be far off."}, "notes": ["The gradients are for atoms at rest. Vzz is the tensor's principal value of largest size. A coupling is the size of eQVzz/h, for the isotope's tabulated quadrupole moment Q (Stone, IAEA, INDC(NDS)-0833, 2021).", "Spin–orbit coupling is left out, which can move the gradients at and beside In and Sn. In our tests it moved some heavy elements' by next to nothing, and Bi's in Bi₂Se₃ by over half.", "The remaining notes are on the crystal's structure and ground state.", "r²SCAN puts grey tin, the reference for Sn, about 0.1 eV per atom too far below white tin, the metal (against the real difference in Mehl et al., arXiv:2010.07168). So a metal's formation energy can be about 0.1 eV too high for each Sn atom, as our fit to measured intermetallics also finds, with a wide scatter. That changes its energy above the hull only where elemental Sn is a competing phase."], "caution": "Some of these results are doubtful; see the notes after them.", "values": {"sites": {"Mg": {"Vzz_1e21_V_per_m2": 0.03}, "In": {"Vzz_1e21_V_per_m2": -2.29, "asymmetry": 0.92, "Vzz_axis": "at 78° to its shortest bond (to In)", "isotope": "115In", "quadrupole_coupling_size_MHz": 42.8, "highest_NQR_line_MHz": 6.61}, "Sn": {"Vzz_1e21_V_per_m2": -3.87, "asymmetry": 0.71}}}, "structure": {"cell": {"a": 8.818, "c": 16.132}, "sites": [["Mg", "6c", 0, 0, 0.2444], ["In", "18f", 0.0561, 0.2361, 0.4153], ["Sn", "18f", 0.0595, 0.2452, 0.9173]], "relaxed_in": "r²SCAN", "starting_structure": "a calculated one from the Alexandria database"}, "ground_state": {"method": "r²SCAN", "program": "dft", "energy_above_hull_meV_per_atom": 120, "magnetic_order": "none"}, "notes_on_the_results": {"notes": ["At In, a coarser mesh of k-points changes the gradient by 15%.", "By Löwdin's projections, In's p orbital along the axis of Vzz holds 0.69 electrons, and the two across it 0.59 each on average. These counts move charge from anions to cations, so they compare only between sites with like neighbours, and to about 0.03 electron. In our tests an imbalance of under 0.2 electron followed the gradient poorly.", "At Mg and Sn, a coarser mesh of k-points may change the gradient by up to a quarter, or by 0.04 × 10²¹ V/m² where it is small.", "At Mg the asymmetry comes out as 0.00, and 25Mg's coupling and highest NQR line as 0.143 and 0.043 MHz. Only Vzz is given as a value, and it shows only that the gradient is near zero, since in a metal so small a one may be mostly the k-mesh's noise.", "Where the asymmetry is near 1, Vzz's sign and axis say little."]}, "run_times": {"this_property": ["r²SCAN single point with electric field gradients, 2 runs (14 atoms): 14 s (324 k-points) and 35 s (640 k-points) on 16 vCPUs (Intel Xeon).", "r²SCAN single point (14 atoms, 324 k-points): 13 s on 16 vCPUs (AMD EPYC).", "Together these used 17 vCPU-minutes."]}}